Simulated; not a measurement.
{"formula": "Y2IrB6", "space_group": "Pbam", "property": "orbital make-up of the electronic states", "method": {"name": "r²SCAN, with Löwdin's projections of the states", "program": "our DFT code", "known_error": "In our tests on 61 crystals, our DFT code and VASP agreed within 0.05 eV on a centre and 1 point on a share nine times in ten, but another choice of orbitals often changes a share by 10 to 60% of itself, and typically moves a centre by 0.1 eV, or by 0.3 for an early metal's d and 0.7 for a metal's p."}, "notes": ["Our DFT code projects the states on free atoms' orbitals, made orthogonal by Löwdin's method, and our own script averages over energy, so counts and shares are approximate.", "A shell's centre is the mean energy of the middle 80% of its filled states, over all its element's atoms, and its marks are the means around their 10% and 90% points. Its count includes its share of the bonds, so a formally empty shell has one too.", "Energies are from the Fermi level, and states are counted down to −12 eV, or −17 for Y 4d and B 2p. A shell may have gaps between its marks, so its centre is a mean and needn't be a level. Weight in a distant band can pull a mark far out, and the centre too.", "Densities of states are of both spins, and are converged to about 5%, except beside narrow peaks and in dips. Those at the Fermi level are averaged over about 0.1 eV, so beside a steep edge they take in its tail.", "The rest of the states lies in shells that aren't named, such as most elements' outer s, or in no orbital, as between the atoms. Most metals' empty p shells aren't projected on, so their neighbours' counts and shares take in part of that weight.", "The d shell of Y is wide enough to take in part of the neighbours' states, so its weight in the filled states and at the Fermi level can be too high.", "These states are calculated without spin–orbit coupling, which would split Ir 5d."], "structure": {"cell": {"a": 9.214, "b": 11.534, "c": 3.637}, "sites": [["Y", "4g", 0.0549, 0.1241, 0], ["Y", "4g", 0.1765, 0.4124, 0], ["Ir", "4g", 0.1388, 0.6783, 0], ["B", "4h", 0.0166, 0.2866, 0.5], ["B", "4h", 0.0527, 0.5668, 0.5], ["B", "4h", 0.1178, 0.9675, 0.5], ["B", "4h", 0.1342, 0.8146, 0.5], ["B", "4h", 0.2066, 0.233, 0.5], ["B", "4h", 0.2479, 0.5791, 0.5]], "relaxed_in": "r²SCAN", "starting_structure": "a calculated one from the Open Quantum Materials Database"}, "values": {"filled_shells": {"Y 4d": {"electrons_per_atom": 2.1, "centre_eV": -4.24, "lower_mark_eV": -9.8, "upper_mark_eV": -0.7}, "Ir 5d": {"electrons_per_atom": 7.6, "centre_eV": -4.54, "lower_mark_eV": -7.6, "upper_mark_eV": -2.1}, "B 2p": {"electrons_per_atom": 2.5, "centre_eV": -4.87, "lower_mark_eV": -9.5, "upper_mark_eV": -2.0}}, "states_at_the_fermi_level_per_eV_per_atom": 0.26, "mean_states_per_eV_per_atom_in_ranges_from_the_fermi_level": {"−1.5 to 0 eV": 0.14, "−0.3 to 0 eV": 0.26, "0 to 0.3 eV": 0.29, "0 to 1.5 eV": 0.27}, "shares_at_the_fermi_level_percent": {"Y 4d": 37, "B 2p": 31, "Ir 5d": 27, "the rest": 5}, "states_at_the_fermi_level_per_eV_per_atom_of_its_element": {"Y 4d": 0.43, "Ir 5d": 0.62, "B 2p": 0.12}}, "ground_state": {"method": "r²SCAN", "program": "our DFT code", "energy_above_hull_meV_per_atom": 38, "magnetic_order": "none"}, "notes_on_the_results": {"notes": ["Within 1.5 eV of the Fermi level the density of states, per eV and atom and averaged over about 0.1 eV, is highest (0.33) at +0.65 eV. Within 1.5 eV of the Fermi level it is lowest (0.039) at −0.70 eV."]}, "run_times": {"this_property": ["Our DFT code, r²SCAN single point with density of states (36 atoms, 120 k-points, 756-point k-mesh for the density of states): 85 s on 16 vCPUs (AMD EPYC)."]}}